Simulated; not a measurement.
{"formula": "Sc3NbCo4", "space_group": "I4/mmm", "property": "magnetic ground state among collinear orders", "method": {"name": "r²SCAN", "program": "dft", "known_error": "On metals of V to Ni other than oxides and halides in our tests, it told rightly whether a magnet has a net moment or is an antiferromagnet in 82 of 96, made strong magnets' net moments 14% too large on average, and gave moments to 13 of 22 that have no magnetic order. Its competing phases and elements may have used any of our builds. Put on one zero, their energies agreed within 0.13 meV per atom in nine of ten, but about one magnetic run in fifty ended in another state."}, "notes": ["The moments are spins alone, and a site's is that within a sphere whose radius is about 0.4 of its atom's shortest bond.", "A label such as Sc1 counts that element's sites, in the structure's order.", "The polarisation is averaged over about 0.1 eV.", "Moments that are too large can reverse the polarisation's sign, as they do in iron.", "In our tests r²SCAN made most magnetic metals' net moments too large, a few by over half. A weak moment can be several times too large, and even a large one may not be real."], "caution": "Some of these results are doubtful; see the notes after them.", "structure": {"cell": {"a": 4.416, "c": 12.512}, "sites": [["Sc", "2a", 0, 0, 0], ["Sc", "4e", 0, 0, 0.2498], ["Nb", "2b", 0, 0, 0.5], ["Co", "8g", 0, 0.5, 0.118]], "relaxed_in": "r²SCAN", "starting_structure": "a calculated one from the Alexandria database"}, "values": {"magnetic_order": "ferromagnetic", "kind_of_order_is_decided_in_this_method": true, "net_moment_μB_per_formula_unit": 2.36, "magnetisation_T": 0.23, "site_moments_μB": {"Sc1": -0.29, "Sc2": -0.31, "Nb": -0.31, "Co": 1.27}, "spin_polarisation_at_fermi_level_percent": 57, "list_of_orders": [{"order": "parallel spins", "energy_meV_per_magnetic_atom": 0}, {"order": "spins opposed in all of the Co–Co pairs at 2.95 Å, none at 3.12 Å and none at 3.30 Å", "energy_meV_per_magnetic_atom": 31}, {"order": "spins opposed in none of the Co–Co pairs at 2.95 Å, half at 3.12 Å and none at 3.30 Å", "energy_meV_per_magnetic_atom": 63}, {"order": "spins opposed in all of the Co–Co pairs at 2.95 Å, none at 3.12 Å and all at 3.30 Å", "energy_meV_per_magnetic_atom": 70}]}, "ground_state": {"method": "r²SCAN", "program": "dft", "energy_above_hull_meV_per_atom": 0}, "notes_on_the_results": {"notes": ["By their coarse meshes of k-points, the list's energies can be several meV off.", "The opposed moments on Sc and Nb are too small to count in the order's name, and over 0.5 μB they would make it ferrimagnetic.", "This is the lowest state found from 14 collinear starts. The list's distances and energies, per Co, are from rougher runs with fewer k-points, on the structure relaxed from parallel spins. With the two compared states relaxed and with the full k-points, the best other state of short period (spins opposed in none of the pairs at 2.95 Å, half at 3.12 Å and none at 3.30 Å) lies 62 meV per Co higher. An order that turns over less often, as with two layers up and two down, or unevenly, as with one spin in four, lies closer to parallel spins, at +28 meV per Co with the full k-points, but isn't counted as the best other state. The list leaves out further states, from +76 up."]}}